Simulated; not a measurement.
{"formula": "KNaMnSi4O10", "space_group": "P-1", "property": "band gap and magnetic moments under pressure", "method": {"name": "r²SCAN+U (U = 1.7 eV on Mn), from cells of slightly less and more volume with the shape and atoms relaxed, at 0 K", "program": "dft", "known_error": "In our tests of r²SCAN on nine mostly stiff crystals without moments, the gap's dE/d ln V was on average 1.0 eV from the measured one and its dE/dP 7 meV per GPa, though a soft crystal's error per GPa can be many times that, and those tests say nothing of a magnet's slopes."}, "notes": ["The remaining notes are on the crystal's structure and ground state.", "In our tests on oxides of divalent Mn or Ni, the gap in r²SCAN with a U was mostly too narrow, by up to 1.8 eV.", "r²SCAN+U can choose the wrong magnetic order, or give one to a crystal that really has none."], "caution": "Some of these results are doubtful; see the notes after them.", "structure": {"cell": {"a": 7, "b": 8.171, "c": 9.989, "alpha": 105.76, "beta": 99.28, "gamma": 114.69}, "sites": [["K", "2i", 0.1652, 0.2982, 0.491], ["Na", "2i", 0.1604, 0.6257, 0.9105], ["Mn", "2i", 0.3399, 0.3936, 0.0912], ["Si", "2i", 0.0633, 0.8619, 0.2323], ["Si", "2i", 0.2929, 0.677, 0.3695], ["Si", "2i", 0.3686, 0.1347, 0.7684], ["Si", "2i", 0.4622, 0.796, 0.7127], ["O", "2i", 0.0341, 0.2859, 0.9327], ["O", "2i", 0.109, 0.0753, 0.7065], ["O", "2i", 0.1258, 0.7661, 0.3452], ["O", "2i", 0.1939, 0.4619, 0.2561], ["O", "2i", 0.2775, 0.0712, 0.2678], ["O", "2i", 0.328, 0.6838, 0.5367], ["O", "2i", 0.3688, 0.941, 0.784], ["O", "2i", 0.4205, 0.6352, 0.7806], ["O", "2i", 0.4653, 0.1725, 0.6346], ["O", "2i", 0.4996, 0.3216, 0.9167]], "relaxed_in": "r²SCAN+U (U = 1.7 eV on Mn)", "starting_structure": "a measured one from the Crystallography Open Database"}, "values": {"gap_slope_with_pressure_meV_per_GPa": null, "gap_slope_with_log_volume_eV": null, "least_direct_gap_slope_with_log_volume_eV": null, "log_moment_slope_with_log_volume": null, "hydrostatic_bulk_modulus_GPa": null}, "ground_state": {"method": "r²SCAN+U", "program": "dft", "energy_above_hull_meV_per_atom": 0, "band_gap_eV": 3.19, "magnetic_order": "antiferromagnetic"}, "notes_on_the_results": {"notes": ["Under pressure the structure rearranges, with atoms moving by up to 0.13 Å, so the numbers that follow may be far off, and don't count as results. With 2% less and more volume (steps of 0.02 in ln V), and the shape and atoms relaxed, in the same magnetic order, the pressure changes by +0.77 and −0.83 GPa, which is a bulk modulus of 39.8 GPa. Each 1% of volume changes a by 0.08%, b by 0.65% and c by 0.35%, and the angles too. The r²SCAN+U gap changes by −27 meV when squeezed and by +37 meV when stretched. Those make no single slope. The squeezed side alone gives a dE/d ln V of 1.34 eV and the stretched side 1.85, and neither counts as a result. The least direct gap changes by −28 meV when squeezed and by +38 meV when stretched. Those make no single slope. The squeezed side alone gives a dE/d ln V of 1.40 eV and the stretched side 1.90, and neither counts as a result. The integral of the spin density's size, which is 0.29 μB per atom, changes by −0.05% when squeezed and by +0.05% when stretched, so d ln m/d ln V is 0.02."]}, "run_times": {"this_property": ["r²SCAN+U relaxation in a fixed cell, 11 runs (34 atoms, 100 k-points, spin-polarised): from 3.1 min (5 steps) to 5.6 min (7 steps) on 16 vCPUs (AMD EPYC), summing to 46 min.", "r²SCAN+U single point with band energies, 3 runs (34 atoms, 100 k-points, spin-polarised): from 95 s (bands at 53 k-points) to 1.8 min (bands at 77 k-points) on 16 vCPUs (AMD EPYC), summing to 5.0 min.", "Together these used 14 vCPU-hours."]}}